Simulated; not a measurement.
{"formula": "BaP3", "space_group": "C2/m", "property": "Seebeck coefficient against doping and temperature", "of": {"carriers": "holes"}, "method": {"name": "Boltzmann equation at a constant relaxation time, on HSE06's bands with spin–orbit coupling, as our own script fitted them to its levels and r²SCAN's", "program": "The DFT code and BoltzTraP2 26.3.1", "known_error": "In our tests on 16 doped crystals with gaps under 1 eV in r²SCAN, it missed 66 measured coefficients by 20 μV/K in the median, and nine in ten by under 70."}, "notes": ["BoltzTraP2 interpolated the bands from 533 k-points that symmetry leaves distinct, and misses further points near the edges by about 2 meV.", "Each mass is that of one parabolic band with as many holes and the same conductivity or Seebeck coefficient. Those are of the holes alone, and count the undoped crystal's own among them.", "The values without an axis are for grains of all orientations side by side. In so low a symmetry the axes are the conductivity's principal ones, which are found anew at each doping and temperature.", "While one sign of carrier conducts, the coefficient depends on how the relaxation time changes with energy, and not on its length. The second set of values has scattering in proportion to the density of states, which in doped crystals missed measurements by more, nearly always falling short, and sometimes had the wrong sign.", "Doping only moves the Fermi level in the static crystal's bands, which is crude at 10²¹ per cm³. Phonon drag and polarons are left out, and whether the crystal can be so doped or so heated isn't calculated."], "caution": "Some of these results are doubtful; see the notes after them.", "structure": {"cell": {"a": 11.673, "b": 7.664, "c": 4.764, "beta": 112.63}, "sites": [["Ba", "4i", 0.1729, 0, 0.3139], ["P", "4i", 0.4079, 0, 0.0194], ["P", "8j", 0.0839, 0.2669, 0.7095]], "relaxed_in": "r²SCAN+rVV10", "starting_structure": "a calculated one from the Materials Project"}, "values": {"net_doping_per_cm3": [1e+18, 1e+19, 1e+20, 1e+21], "seebeck_coefficient_microvolt_per_K": {"300 K": [568, 371, 189, 90], "600 K": [695, 497, 305, 140], "900 K": [679, 553, 357, 170]}, "seebeck_coefficient_with_scattering_by_density_of_states_microvolt_per_K": {"300 K": [509, 311, 121, 8], "600 K": [603, 405, 211, 62], "900 K": [291, 467, 277, 107]}, "seebeck_coefficient_by_axis_microvolt_per_K": {"best conducting": {"300 K": [558, 361, 176, 70], "600 K": [671, 473, 280, 118], "900 K": [660, 530, 335, 151]}, "second": {"300 K": [606, 410, 232, 121], "600 K": [742, 544, 350, 168], "900 K": [696, 583, 386, 190]}, "third": {"300 K": [596, 400, 225, 118], "600 K": [741, 544, 350, 171], "900 K": [721, 588, 391, 196]}}, "conductivity_over_relaxation_time_1e18_per_ohm_m_s": {"300 K": [0.032, 0.32, 3.0, 21], "600 K": [0.024, 0.24, 2.3, 19], "900 K": [0.02, 0.19, 1.8, 16]}, "conductivity_over_relaxation_time_by_axis_1e18_per_ohm_m_s": {"best conducting": {"300 K": [0.074, 0.74, 6.8, 38], "600 K": [0.047, 0.47, 4.4, 31], "900 K": [0.035, 0.33, 3.2, 25]}, "second": {"300 K": [0.013, 0.13, 1.4, 15], "600 K": [0.014, 0.14, 1.4, 14], "900 K": [0.014, 0.13, 1.3, 13]}, "third": {"300 K": [0.0096, 0.096, 0.96, 11], "600 K": [0.0099, 0.099, 0.99, 10], "900 K": [0.0099, 0.094, 0.94, 9.1]}}, "undoped_seebeck_coefficient_microvolt_per_K": {"600 K": -420, "900 K": -344}, "undoped_seebeck_coefficient_with_scattering_by_density_of_states_microvolt_per_K": {"600 K": -906, "900 K": -652}, "undoped_seebeck_coefficient_by_axis_microvolt_per_K": {"best conducting": {"600 K": -347, "900 K": -337}, "second": {"600 K": -587, "900 K": -394}, "third": {"600 K": -411, "900 K": -282}}, "undoped_conductivity_over_relaxation_time_1e18_per_ohm_m_s": {"600 K": 0.00012, "900 K": 0.0092}, "undoped_conductivity_over_relaxation_time_by_axis_1e18_per_ohm_m_s": {"best conducting": {"600 K": 0.00021, "900 K": 0.016}, "second": {"600 K": 9.3e-05, "900 K": 0.0076}, "third": {"600 K": 4.9e-05, "900 K": 0.0041}}, "undoped_carriers_of_each_sign_per_cm3": {"600 K": 1400000000000000.0, "900 K": 1.2e+17}, "fermi_level_below_the_valence_band_top_eV": {"300 K": [-0.11, -0.05, 0.02, 0.14], "600 K": [-0.29, -0.17, -0.04, 0.11], "900 K": [-0.49, -0.32, -0.13, 0.07]}, "conductivity_mass_in_electron_masses": {"300 K": [0.87, 0.87, 0.93, 1.3], "600 K": [1.2, 1.2, 1.2, 1.5], "900 K": [1.5, 1.5, 1.6, 1.8]}, "seebeck_mass_in_electron_masses": {"300 K": [1.8, 1.8, 1.9, 3.2], "600 K": [2.4, 2.4, 2.5, 2.8], "900 K": [2.5, 2.5, 2.5, 2.5]}, "highest_power_factor_over_relaxation_time_1e10_W_per_m_K2_s": {"300 K": 17, "600 K": 37, "900 K": 46}, "doping_at_that_power_factor_per_cm3": {"300 K": 9e+20, "600 K": 8e+20, "900 K": 9e+20}, "seebeck_coefficient_at_that_power_factor_microvolt_per_K": {"300 K": 94, "600 K": 156, "900 K": 179}, "with_a_coefficient_of_at_least_100_microvolt_per_K": {"highest_power_factor_over_relaxation_time_1e10_W_per_m_K2_s": {"300 K": 17}, "doping_at_that_power_factor_per_cm3": {"300 K": 7e+20}, "seebeck_coefficient_at_that_power_factor_microvolt_per_K": {"300 K": 101}}, "gap_of_these_bands_eV": 1.16}, "ground_state": {"method": "r²SCAN+rVV10", "program": "dft", "energy_above_hull_meV_per_atom": 0, "magnetic_order": "none"}, "notes_on_the_results": {"notes": ["The bands are r²SCAN's, corrected by a fit to HSE06's own levels at 62 k-points. Near the edges the fit misses a point that is left out of it by about 3 meV, on average.", "The bands have a gap of 1.16 eV, against a gap of 0.79 eV in r²SCAN with spin–orbit coupling.", "Within 0.3 eV of their top, the valence bands have maxima at the zone-boundary point k = (0, 0, 0.5) (one valley), at a point near k = (0.68, 0.32, −0.39) (4 valleys, 0.10 eV lower), at Γ (one valley, 0.11 eV lower) and at a point near k = (0.03, 0, −0.19) (2 valleys, 0.28 eV lower). Here k is in the reciprocal axes of the conventional cell. Valleys with a barrier of under 15 meV between them count as one.", "The undoped crystal's own electrons and holes change the coefficient by 10 μV/K or more up to 10¹⁸ per cm³ at 900 K, and the second set's often at heavier doping and lower temperature too. Those values hang on the gap, and on giving electrons and holes the same relaxation time.", "The undoped values hang on the gap, and the coefficient above all on the assumption that electrons and holes have the same relaxation time. At 600 K they hold only for a perfect crystal, since a real one's defects can outnumber so few carriers. At 600 K the coefficient can be tens of μV/K off, since the sums count no state over 18 kT from the Fermi level. At 300 K the gap is too wide for the sums to give them.", "The highest power factor is sought among the dopings of 10¹⁷ to 10²¹ per cm³ that give the coefficient the carriers' own sign, and leave the Fermi level within 0.5 eV of the gap. At 300 K its coefficient is under 100 μV/K in size, so the carriers' own conduction of heat would leave a poor thermoelectric.", "The remaining notes are on the crystal's structure and ground state.", "At its size, the gap in r²SCAN+rVV10 is typically 20 to 40% too narrow, by our tests, and can be under half the real one."]}, "run_times": {"this_property": ["r²SCAN single point, 2 runs (8 atoms): 3 s (45 k-points) and 5 s (192 k-points) on 4 vCPUs (AMD EPYC).", "r²SCAN single point with band energies (8 atoms, 120 k-points, bands at 188 k-points): 5 s on 16 vCPUs (AMD EPYC).", "r²SCAN single point with band energies, 3 runs (8 atoms, 120 k-points): from 4 s (bands at 17 k-points) to 5 s (bands at 15 k-points) on 4 vCPUs (AMD EPYC), summing to 14 s.", "r²SCAN+SOC single point with band energies, 8 runs (8 atoms, 96 k-points): from 8 s (bands at 14 k-points) to 24 s (bands at 129 k-points) on 16 vCPUs (AMD EPYC), summing to 2.2 min.", "Gaussian-process model of a hybrid's correction to the bands, 3 runs: 1 to 2 s each on 4 vCPUs (Intel Xeon), summing to 5 s.", "HSE06+SOC single point with band energies, 2 runs (8 atoms, 36 k-points, light settings): 84 s (bands at 28 k-points) and 87 s (bands at 20 k-points) on 16 vCPUs (AMD EPYC).", "BoltzTraP2, band interpolation and Boltzmann transport (8 atoms, 6 bands, 533 irreducible k-points): 5 s on 4 vCPUs (Intel Xeon).", "BoltzTraP2, band interpolation and search for valleys (8 atoms, 6 bands, 533 irreducible k-points): 4 s on 4 vCPUs (Intel Xeon).", "Together these used 84 vCPU-minutes."]}}